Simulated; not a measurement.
{"formula": "V3MoS8", "space_group": "Cm", "property": "surface energy and work function", "of": {"face": "(1 0 0)", "terminations": ["2 S, with VMo at 1.50 Å beneath it as cut", "2 S, with 2 V at 1.48 Å beneath it as cut"]}, "method": {"name": "r²SCAN+rVV10 on a slab", "program": "dft", "known_error": "In our r²SCAN tests on four faces of Fe and Ni, work functions were 0.25 to 1.0 eV too low, and Fe's mean surface energy matched measurement; other magnets' are untested."}, "notes": ["The slab was started in the crystal's magnetic order, and no other was tried at the face.", "The surface stress is rough: in our test on one face of a metal, it went from 0.8 to 1.9 N/m with the mesh and the thickness.", "Layers, chains or molecules can stay where they began, with forces under the limit, so the outer atoms' moves are unsure.", "The moments are sizes, for each element's outermost atoms, however deep those lie. Each is within a sphere whose radius is about 0.4 of its atom's shortest bond, so a change in that bond at the face changes the value by that alone.", "The cut breaks no bond between nearest neighbours.", "The slab's two sides differ, so its energy and stress are their means, and any pair of numbers is in the order of the terminations.", "The slab is bare and stoichiometric. A learned potential (PET-OMat) chose its cut, and r²SCAN+rVV10 relaxed it from the crystal's own positions, with its middle held. A reconstruction may have been missed, and no other thickness was tried.", "The remaining notes are on the crystal's structure and ground state.", "Without a U, r²SCAN+rVV10 can turn an insulating sulfide or selenide with moments into a metal, as r²SCAN did GaV₄S₈ in our tests, though most such metals had no gap in HSE06 either.", "r²SCAN+rVV10 can give a metal moments that are too large, or that the real one lacks, and can choose the wrong order."], "caution": "The crystal's structure or ground state is in some doubt; see the notes after the results.", "structure": {"cell": {"a": 24.151, "b": 3.174, "c": 5.515, "beta": 94.37}, "sites": [["V", "2a", 0, 0, 0], ["V", "2a", 0.2506, 0, 0.7456], ["V", "2a", 0.5001, 0, 0.5], ["Mo", "2a", 0.7506, 0, 0.2528], ["S", "2a", 0.0616, 0, 0.3535], ["S", "2a", 0.1879, 0, 0.0574], ["S", "2a", 0.3134, 0, 0.0993], ["S", "2a", 0.4388, 0, 0.8125], ["S", "2a", 0.5615, 0, 0.8537], ["S", "2a", 0.6885, 0, 0.5696], ["S", "2a", 0.8129, 0, 0.611], ["S", "2a", 0.9388, 0, 0.3129]], "relaxed_in": "r²SCAN+rVV10", "starting_structure": "a guess, made by putting other elements into another crystal's structure, and relaxing or resizing it with learned potentials", "slab": {"atoms": 12, "thickness_A": 12.0, "surface_cell": {"a": 3.17, "b": 5.51, "gamma": 90.0}}}, "values": {"mean_surface_energy_J_per_m2": 0.19, "cleavage_energy_meV_per_A2": 24.3, "work_function_eV": [6.18, 6.03], "mean_tensile_surface_stress_averaged_over_directions_N_per_m": 0.1, "outer_atoms_move_out_from_slab_middle_A": [{"S": 0.0}, {"S": 0.0}], "moment_within_spheres_of_topmost_atoms_μB": [{"V": 0.51}, {"V": 0.91}], "their_moment_within_spheres_in_the_crystal_μB": [{"V": 0.5}, {"V": 0.91}]}, "ground_state": {"method": "r²SCAN+rVV10", "program": "dft", "energy_above_hull_meV_per_atom": 26, "magnetic_order": "ferromagnetic", "kind_of_order_is_decided_in_this_method": false}, "notes_on_the_results": {"notes": ["Another cut of this face gives 0.2 J/m², as the mean of its two sides.", "The remaining notes are on the crystal's structure and ground state.", "The magnetic order is undecided, since the lowest states are too close to rank with confidence."]}, "run_times": {"this_property": ["The learned potential PET-OMat, first guess at the structure, which DFT may not use (12 atoms): 11 s on 4 vCPUs (AMD EPYC).", "The learned potential PET-OMat, screening and relaxations of candidate slabs (at most 96 atoms, 16 faces): 4.4 min on 16 vCPUs (Intel Xeon).", "r²SCAN+rVV10 relaxation in a fixed cell, 2 runs (12 atoms, 84 k-points, spin-polarised, cell with vacuum, 4 steps): 13 to 15 s each on 16 vCPUs (AMD EPYC).", "r²SCAN+rVV10 single point, 3 runs (12 atoms, spin-polarised): from 17 s (180 k-points, cell with vacuum) to 3.4 min (1,080 k-points) on 16 vCPUs, summing to 4.2 min.", "Together these used 2.4 vCPU-hours.", "These runs were for 2 cuts of its faces together."]}}